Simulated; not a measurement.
{"material": "amorphous Si₆₃Ba₃₇ oxynitride with 51% N", "family": "silicate glasses and oxynitrides", "design": {"base": "Si", "second": "Ba", "second_percent": 37, "third": null, "third_percent": 0, "fourth": null, "fourth_percent": 0, "nitrogen": 51}, "nominal_atomic_percent": {"Ba": 16.1, "N": 28.81, "O": 27.68, "Si": 27.41}, "method": "One cell of this glass, which learned potentials quenched from the melt and DFT then relaxed. One cell's values scatter about the glass's. Springs kept the hot anions from pairing. So fast a quench leaves more disorder than a real glass has, and the composition may really crystallise or unmix. VASP then calculated the cells in r²SCAN+rVV10 at one k-point, without spin. A cell counts as relaxed if no force is over 0.15 eV/Å. A learned potential proposes how the ions follow a strain or a field, and directions in which it slides are pinned. That can leave one cell's modulus a fifth too high. The moduli are Voigt's averages, an upper bound. Neighbours are counted within 1.32 times the cation's usual distance to its three nearest anions, and their means are over the cations. The mean bond length averages each kind of bond's median. The formation energy is from the elements' crystals and molecules, whose runs had their own cutoff and k-meshes, with no correction. The electrons' responses are plain r²SCAN's. The spectrum is of independent electrons on a finer mesh, with the empty bands raised by HSE06's shift. Tauc's line is fitted where α is 30,000 to 200,000 per cm, and no gap is given where it ends well below the cells' lowest transitions. The index is at 633 nm, from ε∞ in a finite field, with that spectrum's dispersion.", "check_against_measurements": {"summary": "Against measurements on dense films and bulk glasses of oxides and oxynitrides, this method's mean error, and its root-mean-square error in a change, were: density 1% low and 5% (45 cases); Young's modulus 18% low and 21% (29 cases); index 1% high and 3% (34 cases); dielectric constant κ 3% low and 37% (76 cases); Tauc gap 13% low and 23% (31 cases, and 1 with no value). Over amorphous materials of all sorts, they were 1% high and 2% for 50 bond lengths, and 1% high and 13% for 53 coordination numbers. No formation energy or thermal conductivity was compared.", "properties": {"density": {"bar": "met", "least_change_taken_as_resolved": "12%"}, "Young's modulus": {"bar": "missed, with an error in a change of 21% (23% among films), against a bar of 11% and 64% for predicting no change", "least_change_taken_as_resolved": "26%"}, "refractive index": {"bar": "missed, with an error in a change of 4.1% among films, against a bar of 3.5% and 19% for predicting no change", "least_change_taken_as_resolved": "7%"}, "dielectric constant κ": {"bar": "missed, with an error in a change of 37% (45% among films), against a bar of 15% and 90% for predicting no change", "least_change_taken_as_resolved": "45%"}, "Tauc gap": {"bar": "missed, with an error in a change of 23%, against a bar of 9% and 39% for predicting no change", "least_change_taken_as_resolved": "26%"}, "mean bond length": {"bar": "missed, with an error in a change of 2.7% among films, against a bar of 2% and 22% for predicting no change", "least_change_taken_as_resolved": "4%"}, "mean coordination number": {"bar": "missed, with an error in a change of 13% (15% among films), against a bar of 10% and 69% for predicting no change", "least_change_taken_as_resolved": "17%"}}}, "atoms_in_the_cell": {"Ba": 16, "N": 28, "O": 28, "Si": 27}, "density_g_per_cm3": 4.017, "youngs_modulus_gpa": 60.072, "mean_coordination": 5.279, "mean_bond_length_angstrom": 2.32, "formation_energy_ev_per_atom": -2.135, "bulk_modulus_gpa": 51.703, "shear_modulus_gpa": 22.992, "failures": [], "structure_from_the_learned_potential": {"cubic_cell_side_angstrom": 11.63, "positions_angstrom": {"Ba": [[1.678, 0.58, 2.381], [1.416, 4.938, 4.181], [0.43, 1.004, 9.819], [10.877, 5.191, 9.846], [9.88, 8.965, 0.264], [10.289, 9.338, 8.039], [2.874, 4.022, 11.284], [1.713, 9.51, 5.56], [7.773, 2.812, 0.451], [6.162, 10.019, 7.125], [9.547, 3.32, 4.172], [9.005, 2.025, 7.792], [8.704, 7.576, 4.321], [4.369, 7.965, 0.857], [5.957, 4.419, 5.897], [4.997, 1.651, 8.954]], "N": [[7.652, 1.706, 5.448], [1.585, 4.117, 6.729], [11.227, 2.19, 5.908], [2.876, 8.005, 7.839], [5.822, 8.872, 4.455], [8.004, 5.251, 10.81], [4.951, 0.714, 6.52], [4.761, 2.023, 4.394], [1.028, 8.588, 1.093], [8.596, 4.824, 8.098], [8.601, 1.119, 2.755], [10.895, 1.294, 1.033], [7.491, 7.38, 8.931], [2.451, 8.283, 10.317], [5.127, 10.287, 2.092], [2.025, 5.591, 9.263], [5.224, 1.6, 1.525], [6.488, 11.453, 4.302], [7.174, 7.923, 0.076], [6.515, 3.688, 2.903], [3.619, 10.608, 9.114], [7.635, 10.036, 9.762], [10.848, 6.478, 0.829], [3.476, 7.303, 5.08], [5.758, 6.194, 3.704], [8.194, 5.86, 1.912], [2.11, 0.901, 5.334], [5.193, 8.273, 9.534]], "O": [[3.421, 3.43, 8.762], [5.016, 11.308, 11.264], [10.148, 10.589, 2.339], [2.993, 1.229, 10.664], [0.442, 3.349, 11.361], [10.628, 4.694, 6.382], [9.55, 7.153, 6.69], [1.974, 6.024, 1.575], [10.521, 5.674, 3.391], [8.681, 11.499, 0.297], [10.082, 3.9, 1.451], [3.913, 10.923, 4.416], [0.207, 11.241, 6.86], [9.666, 0.073, 9.393], [7.416, 1.238, 9.994], [3.74, 5.463, 7.107], [0.872, 3.054, 2.364], [0.193, 7.562, 8.887], [9.066, 10.898, 4.768], [10.959, 9.073, 4.431], [2.536, 10.532, 0.108], [0.214, 10.01, 10.505], [8.248, 5.269, 5.432], [5.388, 7.333, 6.993], [5.967, 5.418, 8.822], [11.257, 3.073, 8.442], [11.572, 0.033, 4.258], [5.912, 5.66, 1.016]], "Si": [[10.462, 10.503, 3.979], [8.062, 0.482, 4.2], [5.47, 2.442, 2.926], [6.977, 8.557, 10.149], [1.442, 9.331, 11.28], [5.863, 7.033, 8.548], [5.356, 10.32, 3.764], [9.25, 5.567, 6.71], [7.67, 5.621, 9.213], [3.731, 7.028, 6.714], [4.993, 7.462, 4.383], [9.949, 5.522, 1.896], [9.607, 0.407, 1.614], [6.063, 1.158, 5.316], [11.431, 2.899, 1.145], [0.476, 0.789, 5.75], [2.581, 4.573, 7.99], [5.223, 11.624, 1.193], [6.571, 5.322, 2.536], [0.763, 6.978, 1.199], [7.399, 6.277, 0.366], [3.598, 8.938, 9.185], [3.462, 11.329, 10.621], [1.745, 7.223, 9.073], [8.302, 11.518, 10.251], [0.061, 3.478, 6.916], [3.714, 0.767, 5.286]]}}, "structure_relaxed_by_dft": {"cubic_cell_side_angstrom": 11.62, "positions_angstrom": {"Ba": [[1.694, 0.535, 2.222], [1.444, 4.793, 4.11], [0.639, 0.995, 9.505], [10.805, 5.201, 9.765], [10.004, 9.022, 0.097], [10.242, 9.36, 7.83], [2.675, 4.007, 11.404], [1.805, 9.52, 5.513], [7.855, 2.799, 0.406], [6.009, 10.012, 7.205], [9.449, 3.34, 4.095], [8.981, 2.011, 7.785], [8.709, 7.621, 4.23], [4.481, 7.964, 0.901], [5.929, 4.431, 5.873], [4.925, 1.802, 9.01]], "N": [[7.649, 1.739, 5.463], [1.431, 4.295, 6.721], [11.211, 2.249, 5.758], [2.829, 7.976, 7.883], [5.582, 8.842, 4.606], [8.082, 5.243, 10.765], [4.864, 0.841, 6.55], [4.872, 2.015, 4.332], [1.041, 8.625, 1.203], [8.404, 4.785, 7.973], [8.452, 1.018, 2.783], [10.784, 1.288, 1.15], [7.441, 7.331, 8.897], [2.435, 8.251, 10.379], [5.327, 10.29, 2.163], [1.889, 5.618, 9.327], [5.405, 1.601, 1.48], [6.524, 11.325, 4.558], [7.235, 7.918, 0.044], [6.616, 3.718, 2.902], [3.628, 10.586, 9.172], [7.648, 10.006, 9.673], [10.87, 6.505, 0.775], [3.4, 7.055, 5.137], [5.715, 6.238, 3.591], [8.242, 5.877, 1.893], [2.133, 1.163, 5.146], [5.174, 8.252, 9.562]], "O": [[2.992, 3.263, 8.846], [5.18, 11.259, 11.268], [10.086, 10.519, 2.381], [3.038, 1.142, 10.855], [0.266, 3.238, 11.176], [10.448, 4.665, 6.295], [9.449, 7.15, 6.655], [1.981, 6.032, 1.594], [10.583, 5.703, 3.36], [8.625, 11.451, 0.287], [10.125, 3.921, 1.444], [3.9, 11.001, 4.387], [0.364, 11.348, 6.792], [9.717, 0.015, 9.387], [7.438, 1.22, 9.926], [3.694, 5.365, 7.311], [1.045, 3.04, 2.067], [0.11, 7.69, 8.988], [9.158, 10.932, 4.867], [10.993, 9.084, 4.532], [2.834, 10.36, 0.266], [0.442, 10.227, 10.68], [8.146, 5.34, 5.302], [5.306, 7.233, 7.038], [5.895, 5.37, 8.953], [11.157, 3.08, 8.34], [0.029, 0.016, 4.195], [5.977, 5.638, 0.957]], "Si": [[10.502, 10.499, 4.0], [8.054, 0.438, 4.297], [5.634, 2.423, 2.891], [6.996, 8.534, 10.111], [1.568, 9.353, 11.405], [5.793, 6.98, 8.595], [5.359, 10.31, 3.847], [9.105, 5.567, 6.629], [7.618, 5.586, 9.193], [3.648, 6.904, 6.797], [4.883, 7.376, 4.411], [9.996, 5.551, 1.863], [9.51, 0.349, 1.654], [6.067, 1.162, 5.392], [11.392, 2.847, 1.049], [0.543, 0.886, 5.627], [2.392, 4.558, 8.065], [5.42, 11.596, 1.209], [6.611, 5.339, 2.498], [0.775, 7.005, 1.236], [7.468, 6.274, 0.333], [3.571, 8.905, 9.238], [3.594, 11.26, 10.713], [1.66, 7.259, 9.138], [8.315, 11.478, 10.204], [11.58, 3.528, 6.821], [3.721, 0.892, 5.206]]}}, "run_times": ["melt and quench on the learned potential PET-MAD-S 1.6 (with VASP's single points, to correct its pressure), 6 runs (97 to 103 atoms): 4,763 to 7,228 s each on 4 vCPUs (AMD EPYC, Intel Xeon).", "r²SCAN+rVV10 relaxation in VASP, 6 runs (97 to 103 atoms): 322 to 1,821 s each on 16 vCPUs (AMD EPYC, Intel Xeon).", "r²SCAN response to a field in VASP, 4 runs (97 to 103 atoms): 1,159 to 1,853 s each on 16 vCPUs (AMD EPYC, Intel Xeon).", "r²SCAN+rVV10 force constants in VASP, 4 runs (97 to 103 atoms): 706 to 917 s each on 16 vCPUs (AMD EPYC).", "r²SCAN+rVV10 elastic constants in VASP, 6 runs (97 to 103 atoms): 616 to 1,495 s each on 16 vCPUs (AMD EPYC, Intel Xeon).", "HSE06 levels in VASP, 4 runs (97 to 103 atoms): 185 to 476 s each on 16 vCPUs (AMD EPYC, Intel Xeon).", "r²SCAN optical spectrum in VASP, 4 runs (97 to 103 atoms): 440 to 859 s each on 16 vCPUs (AMD EPYC, Intel Xeon)."]}